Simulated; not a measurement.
{"formula": "Rb(H2SeO3)(HSeO3)", "space_group": "P2_12_12_1", "property": "an insulator's optical gap, which is its quasiparticle gap less the exciton's binding", "method": {"name": "G₀W₀ with the Bethe–Salpeter equation, starting from the crystal as relaxed in r²SCAN", "program": "dft", "as_run": ["Optical gap by G₀W₀ and the Bethe–Salpeter equation, in the DFT code, from r²SCAN's states on its structure from r²SCAN. Spin–orbit coupling, phonons and the ions' screening are left out."], "by_quantity": ["optical gap: G₀W₀ and the Bethe–Salpeter equation, for the lowest exciton, which may be dark or indirect"], "in_general": "The lowest singlet exciton's binding energy is taken off G₀W₀'s gap from r²SCAN, which copper can make 1 eV too low. Spin–orbit coupling, phonons and the ions' screening are left out. The result missed 45 measured optical gaps above 3 eV by 0.4 eV on average, against HSE06's 0.8. It was 0.3 eV too high in d⁰ and f⁰ oxides under 5 eV, probably partly because our basis is incomplete, and averaged 0.3 too low above 5 eV. The DFT code calculates the quasiparticle levels and solves the equation. Our own scripts extrapolate both in k-points and basis, subtract the binding from the gap, and use the Wannier–Mott formula for an exciton that is too wide.", "caveats": ["No parameter was fitted to measurement, but r²SCAN is G₀W₀'s usual start here because it came nearest to measured gaps in tests, which may have included this crystal."]}, "notes": ["Optical gap by G₀W₀ and the Bethe–Salpeter equation, in the DFT code, from r²SCAN's states on its structure from r²SCAN. Spin–orbit coupling, phonons and the ions' screening are left out."], "structure": {"cell": {"a": 5.941, "b": 6.268, "c": 17.84}, "sites": [["Rb", "4a", 0.016, 0.0224, 0.3341], ["H", "4a", 0.0269, 0.2485, 0.7174], ["H", "4a", 0.1502, 0.0416, 0.1375], ["H", "4a", 0.2275, 0.7041, 0.5158], ["Se", "4a", 0.0215, 0.9171, 0.9945], ["Se", "4a", 0.0378, 0.4476, 0.8557], ["O", "4a", 0.0276, 0.4461, 0.4129], ["O", "4a", 0.055, 0.72, 0.8311], ["O", "4a", 0.1742, 0.3234, 0.7879], ["O", "4a", 0.2053, 0.5654, 0.5444], ["O", "4a", 0.2389, 0.9025, 0.6773], ["O", "4a", 0.2437, 0.0721, 0.9769]], "relaxed_in": "r²SCAN", "starting_structure": "a measured one from the Crystallography Open Database"}, "values": {"optical_gap_by_G₀W₀_and_the_Bethe–Salpeter_equation_in_eV": 5.38, "energy_of_the_lowest_direct_exciton_by_G₀W₀_and_the_Bethe–Salpeter_equation_in_eV": 5.5, "excess_of_the_least_direct_gap_over_the_band_gap_by_G₀W₀_before_the_exciton_in_eV": 0.12, "binding_energy_of_the_exciton_that_the_optical_gap_counts_in_eV": 1.74, "band_gap_by_G₀W₀_before_the_exciton_in_eV": 7.12, "is_found_to_have_a_dark_or_weak_lowest_exciton_with_no_bright_line_within_0.4_eV_(counted_as_no_if_its_brightness_isn't_calculated)": false}, "notes_on_the_results": {"notes": ["Band gap by G₀W₀: 7.12 eV, indirect, from the zone-boundary point k = (0, 0.5, 0) to Γ. The least direct gap is 7.24 eV, at the zone-boundary point k = (0, 0.5, 0). Here k is in the reciprocal axes of the conventional cell.", "On r²SCAN's bands, all moved by one shift, the equation binds the lowest singlet exciton by 1.80 eV below the least direct gap, with an electronic permittivity of 2.51 in the random-phase approximation, after numerical corrections to the 1.61 and 1.61 eV that meshes of 12 and 30 k-points give. On G₀W₀'s own levels, by a run on a coarse mesh, that becomes 1.74 eV.", "The lowest singlet (2 states alike) is bright.", "Optical gap: 5.38 eV, with a numerical error of about 0.14 eV. The binding energy is taken off the band gap, which lies a little under the least direct one."], "on_the_method": {"uncertainty_of_the_calculation": {"optical gap": "0.14 eV"}}}, "run_times": {"this_calculation": ["G₀W₀@r²SCAN quasiparticle energies with their ground state, 3 runs (48 atoms): from 46 s (2 k-points, 1,783 bands, 105 eV screening cutoff) to 3.0 min (9 k-points, 1,669 bands, 100 eV screening cutoff) on 16 vCPUs, summing to 4.9 min.", "G₀W₀@r²SCAN quasiparticle energies with their ground state (48 atoms, 2 k-points, 1,669 bands, 100 eV screening cutoff): 40 s on 4 vCPUs (AMD EPYC).", "G₀W₀@r²SCAN quasiparticle energies with their ground state, 2 runs (48 atoms, 2 k-points): 59 s (3,357 bands, 165 eV screening cutoff) and 3.5 min (6,484 bands, 260 eV screening cutoff) on 60 vCPUs (AMD EPYC).", "r²SCAN single point with band energies, 4 runs (48 atoms): from 17 s (18 k-points, bands at 4 k-points) to 74 s (72 k-points, bands at 8 k-points) on 16 vCPUs (AMD EPYC), summing to 3.8 min.", "r²SCAN DFPT permittivity and Born charges with their ground state (48 atoms, 18 k-points): 6.1 min on 16 vCPUs (AMD EPYC).", "BSE@r²SCAN singlet and triplet excitons with their ground state and RPA screening, 3 runs (48 atoms, 44 valence and 12 conduction bands, 533 empty bands in the screening, 50 eV screening cutoff): from 3.6 min (12 k-points) to 10 min (30 k-points) on 16 vCPUs (AMD EPYC), summing to 19 min.", "BSE@r²SCAN singlet and triplet excitons with their ground state and RPA screening (48 atoms, 12 k-points, 56 valence and 47 conduction bands, 1,741 empty bands in the screening, 110 eV screening cutoff): 18 min on 32 vCPUs (AMD EPYC).", "BSE@G₀W₀@r²SCAN singlet exciton with its quasiparticle energies and ground state (48 atoms, 12 k-points, 44 valence and 12 conduction bands, 1,509 empty bands in the screening, 100 eV screening cutoff): 68 min on 16 vCPUs (AMD EPYC).", "Together these used 41 vCPU-hours."]}}